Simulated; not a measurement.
{"material": "A free film of polar orthorhombic (Pca2₁) Hf0.5Zr0.5O2 with (001) faces, 6 layers of cations thick, in a 1×2 cell, at its crystal's own lattice, with 1 × (O²⁻ added on the polarisation's positive face and O²⁻ taken off on its negative one) in the cell", "series": ["A free film of a compound in the phase polar orthorhombic (Pca2₁) with (001) faces, 6 layers of cations thick, in a 1×2 cell, at its crystal's own lattice, with 1 × (O²⁻ added on the polarisation's positive face and O²⁻ taken off on its negative one) in the cell. What changes is the compound.", "A free film of polar orthorhombic (Pca2₁) Hf0.5Zr0.5O2 with (001) faces, in a 1×2 cell, at its crystal's own lattice, with 1 × (O²⁻ added on the polarisation's positive face and O²⁻ taken off on its negative one) in the cell. What changes is the thickness.", "A free film of polar orthorhombic (Pca2₁) Hf0.5Zr0.5O2 with (001) faces, 6 layers of cations thick, in a 1×2 cell, at its crystal's own lattice. What changes is what cancels the polarisation's bound charge."], "method": "Plane-wave PAW DFT in VASP 6.6.1, with static nuclei and a 600 eV cutoff, on a neutral periodic film of Zr12Hf12O48 with 14 Å of vacuum and a dipole correction. It was cut from the crystal's r²SCAN+rVV10 structure (indexed on a cell of 5.249, 5.038 and 5.061 Å at 90.0°, 90.0° and 90.0°), with a face of 5.038 × 10.498 Å at 90.0°. Hf and Zr fill alternate planes, which cross the film. Energies are on a 2×1 k-mesh that is shifted off Γ. Levels are on a 2×1 one with Γ, which can miss a band's edge, and so are HSE06's energies, as differences from r²SCAN+rVV10's. One-shot HSE06 is HSE06's energy and levels on r²SCAN+rVV10's orbitals, without self-consistency. There is no vibrational energy, substrate or electrode. The learned potential PET-MAD, with an electrostatic term of ours, relaxed 786 arrangements of a face on 1 cut of the crystal, with the inside held, and then 48 whole films. It also relaxed 23 starts made from the forms that like films take at another thickness or strain, in a smaller cell or in a like compound, or from its own with Hf and Zr exchanged. This film comes from such a start. With steps from PET-MAD, r²SCAN+rVV10 relaxed 7 structures, and this is the lowest that keeps the phase. The others ended +0.04, +0.06, +0.06, +0.13, +0.13 and -1.04 eV from it. No larger cell was searched, and no other phase unless this film or a like one fell into it. Its cations were cut only as they can be in the face's smallest cell. Every atom was free, with no symmetry. The other functionals' values are single points on that structure and on its crystal's. By our own marks, a film keeps its phase if at most a twentieth of its middle layers' bonds break, as few are new, and as vectors they lie within 0.35 Å of the crystal's on average. A bond that moves by over 1.2 Å counts as broken.", "known_errors": ["We have no measured energy for this sort of ending.", "The crystals' ionisation energies in HSE06, one-shot or self-consistent, against 9 from photoemission on oxides and GaN: 7% off on average (our mark is 10%), and 3 are too large in size; the changes between them are 71% off (mark 50%), and 24 of 27 go the right way. This missed our marks.", "A search with twice the effort, from another seed, found a lower form, by over 0.02 J/m², in 3 of 34 films with an ending or moved ions that keep their phase. The largest gain was 0.09 J/m², or 8% of their mean surface energy.", "The records give the forms so found, but a film with no such start may have missed as much.", "In PBEsol, Quantum ESPRESSO's energies for each area differ from VASP's by 1.1% on average, in 82 of our bare films.", "On average over the 306 of our bare Hf0.5Zr0.5O2 films that had both, one-shot HSE06 differs from self-consistent HSE06 by 0.2% in the energy for each area, +0.05 eV (+0.6%) in the ionisation energy and +0.13 eV (+2.4%) in the gap."], "doubts": ["Some of these results are doubtful; see the notes after them."], "thickness_at_the_crystal's_density_nm": 1.52, "r²SCAN+rVV10_phase": "Of the 84 bonds that its middle has as cut, it has broken 0, and it has made 0 new. As vectors they lie 0.15 Å from the crystal's. The coordination there is 6.8. So it keeps its phase. It is only metastable, as another film that was found lies 1.04 eV a cell (43 meV per cation) lower in r²SCAN+rVV10, at the same lattice. Of the 84 bonds that that one's middle has as cut, it has broken 12, and it has made 5 new. As vectors they lie 0.54 Å from the crystal's. The coordination there is 6.5. So it has left its phase, as it was cut. Of the compound's crystals that we calculated, each turned and strained to fit, the nearest to its middle is monoclinic (P2₁/c), with the atoms a root-mean-square 0.44 Å off, and the next is tetragonal (P4₂/nmc), at 0.44 Å. That is no close fit.", "energies": {"about": "The film's energy over that of its crystal, for the area of its two faces, so it's their mean.", "surface_energy_J_per_m2": {"r²SCAN+rVV10": 2.205, "r²SCAN": 1.933, "PBEsol": 1.824, "LDA": 2.12, "one-shot HSE06": 1.778, "HSE06": 1.774, "spread_as_percent_of_the_main_value": 20}, "the_compound's_usual_phase": "monoclinic (P2₁/c)", "the_film's_energy_over_that_phase's_crystal_meV_per_cation": {"r²SCAN+rVV10": 646.0, "r²SCAN": 587.2, "PBEsol": 557.4, "LDA": 626.9, "one-shot HSE06": 555.9, "HSE06": 555.1}, "its_own_crystal's_part_of_that_meV_per_cation": {"r²SCAN+rVV10": 39.3, "r²SCAN": 55.3, "PBEsol": 55.8, "LDA": 43.9, "one-shot HSE06": 66.7, "HSE06": 67.1}, "energy_of_the_change_from_the_bare_film_eV": {"for": "each pair of charges", "r²SCAN+rVV10": 2.815, "r²SCAN": 3.038, "PBEsol": 2.7, "LDA": 2.565, "one-shot HSE06": 3.08, "HSE06": 3.069, "methods_agree_on_the_sign": "yes"}}, "r²SCAN+rVV10_stress": {"about": "The film's stress beyond its crystal's, as the mean of its two faces. It's positive where a face would shrink, and x is along the cell's first axis.", "surface_stress_N_per_m": {"xx": -0.02, "yy": 1.63, "xy": -0.47}}, "r²SCAN+rVV10_polarisation": {"the_crystal's_bound_charge_by_formal_charges": "1.83 e on each face of the cell (55 μC/cm²), positive on the bottom", "opposite_charge_of_the_moved_ions_e": 2, "cations'_mean_shift_against_the_anions_along_x_y_and_the_normal_A": {"in_the_crystal": [0.0, 0.0, -0.289], "in_the_film's_middle": [-0.008, -0.006, -0.32]}, "about_that_shift": "The film's is the crystal's, plus the mean change in each middle cation's offset from the centre of the 8 anions that are its nearest in the unstrained crystal.", "that_shift_in_the_middle_along_the_crystal's_as_percent_of_it": 111}, "levels_eV": {"the_top's_vacuum_over_the_bottom's": {"r²SCAN+rVV10": 0.64, "r²SCAN": 0.64, "PBEsol": 0.59, "LDA": 0.6, "HSE06": 0.61}, "about_the_edges": "Against the vacuum beside each face. The film's own edges are its last filled and first empty levels, wherever in the film they lie. The crystal's edges are those of the bulk, placed by the mean potential at the middle layers' cations, so they leave out surface states and confinement.", "the_film's_own_edges": {"r²SCAN+rVV10": {"top": {"ionisation_energy": 8.09, "electron_affinity": 4.19}, "bottom": {"ionisation_energy": 7.46, "electron_affinity": 3.56}, "gap": 3.9}, "one-shot HSE06": {"top": {"ionisation_energy": 8.83, "electron_affinity": 3.74}, "bottom": {"ionisation_energy": 8.2, "electron_affinity": 3.11}, "gap": 5.09}, "HSE06": {"top": {"ionisation_energy": 8.81, "electron_affinity": 3.82}, "bottom": {"ionisation_energy": 8.2, "electron_affinity": 3.2}, "gap": 5.0}}, "the_crystal's_edges": {"r²SCAN+rVV10": {"top": {"ionisation_energy": 8.13, "electron_affinity": 3.54}, "bottom": {"ionisation_energy": 7.49, "electron_affinity": 2.91}, "gap": 4.58}, "one-shot HSE06": {"top": {"ionisation_energy": 8.88, "electron_affinity": 3.05}, "bottom": {"ionisation_energy": 8.25, "electron_affinity": 2.42}, "gap": 5.83}, "HSE06": {"top": {"ionisation_energy": 8.87, "electron_affinity": 3.14}, "bottom": {"ionisation_energy": 8.25, "electron_affinity": 2.53}, "gap": 5.73}}}, "r²SCAN+rVV10_structure": {"about": "Coordinations are Hoppe's effective ones, with their weighted bond lengths. An anion's charge is Bader's, with its hydrogens'. A face's anions are those down to 1.2 Å under its outer layer of cations.", "space_group_within_0.05_A": "P1", "its_cut_leaves_two_like_faces": false, "the_crystal": {"coordination": 6.8, "bond_A": 2.139, "bader_charge_e": 2.67, "anions": ["8 O on 3 cations at 2.11 Å, -1.33 e", "8 O on 4 cations at 2.18 Å, -1.34 e"]}, "layers_of_cations_from_the_top": {"coordination": [4.8, 6.2, 6.7, 6.9, 6.6, 4.8], "bond_A": [2.045, 2.132, 2.137, 2.147, 2.134, 2.039], "bader_charge_e": [2.57, 2.65, 2.67, 2.67, 2.66, 2.58]}, "spacings_between_them_A": [2.712, 2.539, 2.504, 2.494, 2.562], "their_changes_from_the_crystal's_percent": [7.2, 0.3, -1.0, -1.4, 1.3], "each_face's_anions_and_any_foreign_ones_inside": {"top": ["4 O on 2 cations at 1.97 Å, -1.23 e", "3 O on 3 cations at 2.14 Å, -1.35 e"], "bottom": ["5 O on 2 cations at 1.98 Å, -1.27 e", "2 O on 4 cations at 2.24 Å, -1.38 e"]}, "cell_A": [[5.038, 0.0, 0.0], [-0.003, 10.498, 0.0], [0.0, 0.0, 29.2]], "fractional_positions": {"O": "0.3832 0.1739 0.7607; 0.9409 0.4062 0.7579; 0.4782 0.6174 0.7546; 0.3093 0.9036 0.7496; 0.8554 0.1570 0.6986; 0.9441 0.6726 0.6949; 0.4522 0.3765 0.6870; 0.5386 0.8735 0.6713; 0.3557 0.1158 0.6710; 0.9533 0.3995 0.6686; 0.4773 0.6141 0.6651; 0.1029 0.8174 0.6095; 0.9481 0.0669 0.6052; 0.9684 0.5747 0.6005; 0.0906 0.3069 0.5977; 0.5664 0.3831 0.5897; 0.4950 0.1316 0.5838; 0.5800 0.8792 0.5822; 0.4967 0.6316 0.5815; 0.1138 0.9337 0.5230; 0.1134 0.4406 0.5192; 0.9569 0.1821 0.5171; 0.9586 0.6811 0.5144; 0.5847 0.3684 0.4983; 0.4867 0.1151 0.4977; 0.5677 0.8638 0.4961; 0.4955 0.6160 0.4955; 0.9198 0.0425 0.4409; 0.1228 0.3121 0.4406; 0.1113 0.8084 0.4319; 0.9480 0.5568 0.4281; 0.4483 0.1204 0.4131; 0.5531 0.3834 0.4109; 0.5648 0.8785 0.4083; 0.4795 0.6299 0.4062; 0.9016 0.1971 0.3757; 0.0775 0.9424 0.3485; 0.9434 0.6875 0.3476; 0.0714 0.4255 0.3430; 0.4674 0.1287 0.3268; 0.5454 0.3712 0.3245; 0.5437 0.8793 0.3175; 0.4716 0.6253 0.3154; 0.0017 0.1628 0.2793; 0.9404 0.5726 0.2621; 0.0579 0.8522 0.2571; 0.4936 0.0772 0.2396; 0.4272 0.3716 0.2393", "Hf": "0.5391 0.0417 0.7236; 0.7202 0.5107 0.7162; 0.2680 0.4722 0.6282; 0.3040 0.9857 0.6202; 0.7603 0.5139 0.5414; 0.7640 0.0183 0.5396; 0.2876 0.9789 0.4567; 0.2889 0.4857 0.4557; 0.7353 0.0229 0.3700; 0.7338 0.5100 0.3661; 0.2645 0.4823 0.2849; 0.2340 0.0067 0.2829", "Zr": "0.1463 0.2818 0.7230; 0.3056 0.7411 0.7158; 0.7727 0.2364 0.6315; 0.7495 0.7328 0.6273; 0.2970 0.7583 0.5401; 0.2989 0.2653 0.5382; 0.7669 0.2262 0.4520; 0.7617 0.7298 0.4519; 0.2747 0.2646 0.3724; 0.2987 0.7743 0.3662; 0.8048 0.7383 0.2858; 0.6334 0.2286 0.2701"}}, "notes_on_the_results": {"doubts": ["Any faces with which it leaves its phase are passed over, so its faces needn't be those that it has at other thicknesses.", "No barrier towards the lower film was calculated, so this one may only rest on a shoulder on the way there.", "The bare film leaves this phase, so the energy of the change from it includes that, and is only rough. "]}, "run_times": ["a crystal's r²SCAN+rVV10 relaxation in VASP, with steps from PET-MAD, 6 runs (12 to 24 atoms): 219 to 776 s each on 16 vCPUs (AMD EPYC, Intel Xeon).", "a search of the faces with the learned potential PET-MAD, 5 runs (36 to 72 atoms): 232 to 519 s each on 16 vCPUs (AMD EPYC, Intel Xeon).", "a film's r²SCAN+rVV10 relaxation in VASP, with steps from PET-MAD, 19 runs (36 to 72 atoms): 674 to 4,136 s each on 16 vCPUs (AMD EPYC, Intel Xeon).", "relaxations with the learned potential PET-MAD, 6 runs (36 to 72 atoms): 45 to 91 s each on 8 vCPUs (AMD EPYC, Intel Xeon).", "a film's single points in VASP, in r²SCAN+rVV10, r²SCAN, PBEsol and the LDA, with Bader's charges by critic2, 2 runs (36 to 72 atoms): 469 to 1,570 s each on 16 vCPUs (AMD EPYC, Intel Xeon).", "a film's one-shot HSE06 single point in VASP, after one in r²SCAN+rVV10, 2 runs (36 to 72 atoms): 390 to 1,052 s each on 16 vCPUs (AMD EPYC, Intel Xeon).", "a film's HSE06 single point in VASP, after one in r²SCAN+rVV10, 2 runs (36 to 72 atoms): 2,094 to 5,412 s each on 32 vCPUs (AMD EPYC).", "a crystal's single points in VASP, in r²SCAN+rVV10, r²SCAN, PBEsol and the LDA, with Bader's charges by critic2, 2 runs (12 to 24 atoms): 192 to 470 s each on 8 vCPUs (AMD EPYC).", "a crystal's one-shot HSE06 single point in VASP, after one in r²SCAN+rVV10 (24 atoms): 182 s on 16 vCPUs (AMD EPYC).", "a crystal's HSE06 single point in VASP, after one in r²SCAN+rVV10, 3 runs (12 to 24 atoms): 653 to 1,308 s each on 32 vCPUs (AMD EPYC, Intel Xeon).", "a crystal's single points in VASP, in r²SCAN+rVV10, r²SCAN, PBEsol and the LDA, with Bader's charges by critic2, 2 runs (12 atoms): 215 to 322 s each on 16 vCPUs (AMD EPYC).", "a crystal's one-shot HSE06 single point in VASP, after one in r²SCAN+rVV10, 3 runs (12 atoms): 125 to 210 s each on 8 vCPUs (AMD EPYC).", "a crystal's HSE06 single point in VASP, after one in r²SCAN+rVV10 (12 atoms): 576 s on 16 vCPUs (Intel Xeon)."]}